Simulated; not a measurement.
{"formula": "Nb2P", "space_group": "Pnma", "property": "optical response and colour of a metal", "method": {"name": "r²SCAN", "program": "dft", "known_error": "In our tests on 21 metals, its reflectance near 633 nm missed the measured one by 4 percentage points in the median, but by 19 to 28 in copper, TiN and AuAl₂, and in an earlier test by 38 in VN."}, "notes": ["The spectrum is that of independent particles, without local fields or spin–orbit coupling. The free electrons' damping isn't calculated, but taken as 0.1 eV. The transitions between bands are smeared by 0.1 eV, and their lifetimes, which would smooth peaks and dips, are left out.", "A reflectance is a flat surface's at normal incidence, and the colour is that of its mirror reflection in daylight. They and ε are means over polarisations. The film is free-standing and has that mean ε, and the sunlight is AM1.5G. The sphere is far smaller than the wavelength, and a value for a range is a mean over photon energy.", "The lowest plasmon is taken as the first energy at which ε₁ rises through zero with an ε₂ under 2, or under 5 if that zero is sharp. The strongest peak of energy loss can lie far higher. Over 8 eV ε₁ often grazes zero, so the plasmon can be many eV wide, and another zero could have counted. Its energy hasn't been tested against measurement."], "caution": "The crystal's structure or ground state is in some doubt; see the notes after the results.", "values": {"unscreened_plasma_energy_of_free_electrons_eV": 4.33, "least_unscreened_plasma_energy_over_polarisations_eV": 3.89, "polarisation_of_plasmon_and_onset": "along a", "lowest_plasmon_eV": 21.24, "interband_onset_eV": null, "reflectance_percent": {"450 nm": 53, "550 nm": 56, "633 nm": 55, "650 nm": 56}, "permittivity_at_633_nm": {"ε1": -0.01, "ε2": 22}, "interband_ε2": {"0.5 eV": 98, "0.75 eV": 66, "1 eV": 51, "1.25 eV": 35, "1.5 eV": 25, "2 eV": 22, "3 eV": 17, "5 eV": 11}, "plasmonic_quality_−ε1/ε2_at_633_nm": 0.0, "colour_CIELAB": {"L*": 79, "a*": -1, "b*": 3, "C*": 3}, "sunlight_absorbed_by_an_opaque_piece_percent": 37, "daylight_through_a_10_nm_film_percent": 20, "width_of_hyperbolic_range_eV": 0.0, "absorption_of_a_small_sphere_in_water_um2_per_um3": {"400 to 700 nm": 13, "700 to 1350 nm": 4.5}, "mean_interband_ε2_from_800_to_2500_nm": 51}, "structure": {"cell": {"a": 6.671, "b": 3.457, "c": 8.247}, "sites": [["Nb", "4c", 0.0288, 0.25, 0.1704], ["Nb", "4c", 0.1479, 0.25, 0.5579], ["P", "4c", 0.2635, 0.25, 0.8515]], "relaxed_in": "r²SCAN", "starting_structure": "a calculated one from the Alexandria database"}, "ground_state": {"method": "r²SCAN", "program": "dft", "energy_above_hull_meV_per_atom": 56, "magnetic_order": "none"}, "notes_on_the_results": {"notes": ["The free electrons' plasma energy is 4.33 eV (5.0 along a, 3.9 along b and 4.0 along c). The plasmon is given for light polarised along a, where the crystal conducts best. That polarisation's ε₁ first rises through zero at 1.92 eV, but with an ε₂ of 21 that is too damped to count as a plasmon. The lowest zero that is sharp, or has little loss, is the plasmon at 21.24 eV.", "For light polarised along a, the ε₂ of the transitions between bands is already over 1 at 0.3 eV, the lowest energy that is looked at, so no onset is given. A clear window, in which it stays under 1 just above the plasmon, is looked for only where the plasmon lies under 5 eV.", "At 633 nm, by axis, ε is 0.61 + 21i along a, 0.21 + 27i along b and −0.83 + 18i along c. Depending on the polarisation, it reflects 54% along a, 58% along b and 53% along c, a contrast of 5 points.", "The absorption of a small sphere of it in water has no strong, clear peak between 0.5 and 5 eV, but rises to 46 μm² per μm³ by 5 eV. The sphere's plasmon needs ε₁ near −3.5 and a small ε₂.", "From 2.63 eV to 3.82 eV, ε₁ is negative for one polarisation and positive for another, and that is the widest of several such stretches. But to count as hyperbolic it has to be larger in size than ε₂ in both, and no such range is 0.05 eV wide. Within that stretch it comes nearest at 3.45 eV, where ε is −0.83 + 16i along a, 0.72 + 14i along b and 0.54 + 14i along c.", "The remaining notes are on the crystal's structure and ground state.", "The crystal lies 56 meV per atom above another structure of this formula, one from the Materials Project in space group Pmma."]}, "run_times": {"this_property": ["r²SCAN single point with independent-particle optics (12 atoms, 320 k-points, 160-point k-mesh for the optics, 164 bands, k·p interpolation between the k-points): 2.9 min on 4 vCPUs (Intel Xeon)."]}}